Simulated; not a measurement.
{"formula": "CuInTiS4", "space_group": "Imma", "property": "surface energy and work function", "of": {"face": "(0 0 1)", "terminations": ["half a plane of Cu, with 2 S at 1.16 Å beneath it as cut", "half a plane of Cu, with Ti2S4 at 1.31 Å beneath it as cut"]}, "method": {"name": "r²SCAN on a slab", "program": "dft", "known_error": "In our r²SCAN tests, work functions were 0.2 eV too low on average and up to 0.7 (37 faces of 16 crystals), and five elements' mean surface energies within 21% of measurement; compounds' are untested."}, "notes": ["The surface stress is rough: in our test on one face of a metal, it went from 0.8 to 1.9 N/m with the mesh and the thickness.", "The cut leaves half of one plane on each side, and a face that ends in a whole plane can have very different values.", "The cut breaks 3.9 Cu–S (2.29 to 2.31 Å), 3.9 In–S (2.68 Å) and 3.9 Ti–S (2.47 Å) bonds per nm², for the two new faces together.", "The slab's two sides differ, so its energy and stress are their means, and any pair of numbers is in the order of the terminations.", "The slab is bare and stoichiometric. A learned potential (PET-OMat) chose its cut and starting positions, from which r²SCAN relaxed it, with its middle held. A reconstruction may have been missed, and no other thickness was tried.", "The remaining notes are on the crystal's structure and ground state.", "r²SCAN puts Cu's and Ag's filled d levels too high, so such a compound's gap is typically 0.6 to 1.1 eV too narrow, and can close."], "caution": "Some of these results are doubtful; see the notes after them.", "structure": {"cell": {"a": 7.103, "b": 7.314, "c": 10.467}, "sites": [["Cu", "4e", 0, 0.25, 0.6247], ["In", "4a", 0, 0, 0], ["Ti", "4c", 0.25, 0.25, 0.25], ["S", "8h", 0, 0.0166, 0.2562], ["S", "8i", 0.2483, 0.25, 0.4859]], "relaxed_in": "r²SCAN", "starting_structure": "a calculated one from the Alexandria database", "slab": {"atoms": 56, "thickness_A": 10.5, "surface_cell": {"a": 7.31, "b": 14.21, "gamma": 90.0}}}, "values": {"mean_surface_energy_J_per_m2": 0.51, "work_function_eV": [5.51, 4.98], "mean_tensile_surface_stress_averaged_over_directions_N_per_m": 0.3, "outer_atoms_move_out_from_slab_middle_A": [{"Cu": -1.88}, {"Cu": -1.08}]}, "ground_state": {"method": "r²SCAN", "program": "dft", "energy_above_hull_meV_per_atom": 25, "magnetic_order": "none"}, "notes_on_the_results": {"notes": ["Relaxing moves Cu atoms by up to 1.9 Å, so the values are of a face that has rearranged, and may no longer end as it was cut.", "Another cut of this face gives 0.53 J/m², as the mean of its two sides."]}, "run_times": {"this_property": ["The learned potential PET-OMat, first guess at the structure, which DFT may not use (14 atoms): 10 s on 4 vCPUs (AMD EPYC).", "The learned potential PET-OMat, screening and relaxations of candidate slabs, 3 runs (at most 112 atoms): from 2.0 min (1 face) to 4.8 min (12 faces) on 16 vCPUs, summing to 9.1 min.", "r²SCAN relaxation in a fixed cell, 6 runs (cell with vacuum): from 38 s (28 atoms, 30 k-points, 5 steps) to 6.5 min (84 atoms, 15 k-points, 9 steps) on 16 vCPUs (Intel Xeon), summing to 13 min.", "r²SCAN single point, 12 runs: from 32 s (14 atoms, 704 k-points) to 5.1 min (84 atoms, 32 k-points, cell with vacuum) on 16 vCPUs (Intel Xeon), summing to 25 min.", "r²SCAN single point with band energies, 2 runs (cell with vacuum): 3.4 min (42 atoms, 64 k-points, bands at 20 k-points) and 9.9 min (84 atoms, 32 k-points, bands at 17 k-points) on 16 vCPUs (Intel Xeon).", "Together these used 16 vCPU-hours.", "These runs were for 6 cuts of its faces together."]}}